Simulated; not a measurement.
{"step": "Rh(acac)(cod)* → Rh(cyclo[CCH2CH2CHCHCH2CH2CH])(acac)* + H*", "covered_by": "Al*, 10 in the cell, or 5.6 a nm²", "abbreviations": {"acac": "acetylacetonate, C5H7O2", "cod": "1,5-cyclooctadiene, C8H12"}, "face": "Rh(211)", "about": "Part of a network of reactions for the thermal atomic layer deposition of Rh on itself. The slab was cut from the crystal at rev-vdW-DF2's lattice (a = 3.811 Å), and is 8.4 Å thick, with its lowest 50% of atoms held. It has (111) terraces three atoms wide, between (100) steps. In rev-vdW-DF2's tests of this slab with Cl, CO and an adatom, a finer k-mesh than the energies' moved an energy of adsorption by up to 0.02 eV (1.3%), a wider cell (where the site was the same) by 0.006 eV (0.4%), and more held layers by 0.03 eV (1.7%), where the percentages are of those energies' mean size. The clean slab has no moment in rev-vdW-DF2, but r²SCAN+rVV10 has a magnetic state that is 2 meV an atom lower, which isn't used.", "method": "Plane-wave PAW DFT in our DFT code. rev-vdW-DF2 made the structures and vibrations, from starts that learned potentials proposed, and r²SCAN+rVV10, optB88-vdW and RPBE are single points on those structures. optB88-vdW is close kin to rev-vdW-DF2, so their agreement shows little. RPBE has no dispersion, so it binds large fragments too weakly, to the slab and to each other. A star marks what is adsorbed. Energies are electronic, with no zero-point energy unless they say so. PET-MAD ran with D3 dispersion. The slab is Rh120, with its lowest 60 atoms held, in a cell of 1.78 nm² by 27.5 Å, with a dipole correction. Its k-mesh is 2×2 shifted for structures and 2×2 shifted for energies, which are extrapolated from a Gaussian smearing of 0.2 eV. Each energy had a search for lower electronic states. rev-vdW-DF2's also tested for a magnet, and the other methods have spin only where it found one. In a bond or a structure the slab's atoms are marked (s) and the layer's (l), and z is from the slab's highest atom under the layer alone. Atoms count as bonded within 1.22 times the sum of their covalent radii plus 0.1 Å, and hollows of different stacking aren't told apart. Wavenumbers are with the slab held still, so by the reduced mass the stretch of a bond to one of its atoms is too low, by up to about half where that atom is much the lighter. The layer is held still too, so the stretch of a heavy atom's bond to one of its light atoms can be several times too low. The layer serves as the surface. Its atoms stay near their places in the lowest arrangement found in which all touch the slab, and none of the slab's moves by over about 1.8 Å. Each energy is taken against that layer alone. Whatever the equation names is added to the whole layer. Whether such a layer would form, or last at a process's temperature, isn't tested here. Each reactant and product is at its lowest found, in a cell of its own with the whole layer.", "the_layer_alone_in_rev-vdW-DF2": {"copies_by_their_bonds": {"Al to 5 Rh": 10}, "contacts_of_bonding_length_between_copies": {"Al–Al": 10}}, "search": "The learned potential PET-MAD began 18 scans and 40 guesses with the bonds half made, and refined the lowest. DFT tried 2 of its lowest paths, and a lower one may exist. Moves between sites are taken to be faster than the step.", "known_errors": ["Against 15 barriers of small molecules on Ru, Rh, Ir and NiAl, derived from measurements (three are those of functionals that match molecular beams, one of them RPBE), the mean absolute error was 0.41 eV (46% of the mean size) in rev-vdW-DF2, 0.50 (55%) in r²SCAN+rVV10, 0.35 (39%) in optB88-vdW and 0.16 (18%) in RPBE. On average rev-vdW-DF2 put the 7 from the gas 0.56 eV (77%) too low, the 5 splittings on the surface 0.29 eV (31%) too low and the 3 recombinations 0.28 eV (22%) too high. In rev-vdW-DF2, 29 differences between them of over 0.2 eV (0.87 on average) were 58% off, and 86% had the right sign. So rev-vdW-DF2 missed our pass mark (0.2 eV and 25%, with differences under 50% off and 85% right in sign). RPBE met it. Trends between faces are barely tested. No measured case had a halogen, a precursor or a large ligand, or was on Mo or a silicide.", "In all 26 whole reactions that were checked against tabulated enthalpies (of metal halides, carbonyls and RuO₄), all four methods put the way from the gaseous precursor to the film too far uphill, by a mean 1.6 to 1.9 eV a molecule (47% to 57% of the mean size). Their spread doesn't show this error, and how it's shared among the steps is unknown.", "That check is of clean faces. Among spectators only two values were checked, water's binding among O on Ru and CO's barrier to burning among O on Rh (with 0.44 of a layer, against the measured 0.5), and the mean absolute error was 0.18 eV (20% of the mean size) in rev-vdW-DF2, 0.33 (37%) in r²SCAN+rVV10, 0.18 (21%) in optB88-vdW and 0.27 (30%) in RPBE. These are too few for a pass.", "A lower arrangement may exist. A fragment that is no step's reactant has seldom had such a start.", "Of 161 random states and tops on covered faces, a search twice as long from another seed found one lower by over 0.1 eV for 29 (18%), by 1.12 eV at most, and only a higher one for 25. It found one for 1 of the 2 that had none.", "In 14 random cases with no spin in the narrower cells, VASP's r²SCAN+rVV10 gave the saddles' heights over their two ends within 0.008 eV of this program's on average (1.0% of their mean size), and 0.04 eV at worst."], "outcome": "The top is a saddle that was converged on DFT's forces, with a negative curvature along its mode. DFT relaxations from its two sides gave the structures before and after it. Those could stop at 0.05 eV/Å, so either may be a shelf and no true minimum.", "top_above_the_reactants_eV": {"covered": {"rev-vdW-DF2": 0.66, "r²SCAN+rVV10": 0.7, "optB88-vdW": 0.77, "RPBE": 0.52, "range": "0.25 eV, 38% of their mean size (0.11 eV without RPBE)"}, "clean": {"rev-vdW-DF2": 0.27, "r²SCAN+rVV10": 0.3, "optB88-vdW": 0.26, "RPBE": 0.28}}, "top_above_the_free_molecule_eV": {"covered": {"rev-vdW-DF2": -2.55, "r²SCAN+rVV10": -3.05, "optB88-vdW": -2.63, "RPBE": 0.12, "range": "3.17 eV, 152% of their mean size (0.50 eV without RPBE)", "signs": "differ, but only by RPBE's"}, "clean": {"rev-vdW-DF2": -3.24, "r²SCAN+rVV10": -3.96, "optB88-vdW": -3.19, "RPBE": 0.12}}, "rise_of_the_top_from_the_clean_face_eV": {"rev-vdW-DF2": 0.69, "r²SCAN+rVV10": 0.9, "optB88-vdW": 0.56, "RPBE": 0.0, "range": "0.90 eV, 167% of their mean size (0.34 eV without RPBE)", "signs": "too near zero to tell"}, "rates": {"about": "By transition-state theory, at kT/h over the highest in free energy of the top and the two sides, with no tunnelling, diffusion or count of equivalent paths. Where two fragments meet, a constant is per site, and is to be multiplied by both coverages. The adsorbate's atoms vibrate harmonically on a rigid slab, with imaginary modes and those under 50 cm⁻¹ raised to that, which understates the entropy of what is loosely bound. They leave out the layer's own vibrations and the entropy of its arrangements. The products apart have no energy here, so no rise to them is counted.", "°C": [200, 300, 400], "forward": {"rev-vdW-DF2_zero_point_change_to_the_top_eV": -0.2, "rev-vdW-DF2_prefactor_over_the_top_at_300_°C_per_s": "9.4e+13", "log10_rate_constant_per_s": {"rev-vdW-DF2": [8.9, 9.9, 10.6], "r²SCAN+rVV10": [8.4, 9.5, 10.2], "optB88-vdW": [7.7, 8.9, 9.8], "RPBE": [10.4, 11.1, 11.6], "range": [2.7, 2.2, 1.8], "range_without_RPBE": [1.2, 1.0, 0.8]}}, "from_the_gas": {"about": "Of an ideal gas that is trapped at every collision, and then either leaves or takes this step, on 15 sites a nm².", "collisions_per_site_and_s_at_10_Pa": [4600.0, 4200.0, 3800.0], "log10_chance_per_collision": {"rev-vdW-DF2": [0.0, 0.0, 0.0], "r²SCAN+rVV10": [0.0, 0.0, 0.0], "optB88-vdW": [0.0, 0.0, 0.0], "RPBE": [-5.0, -5.0, -5.0], "range": [5.0, 5.0, 5.0], "range_without_RPBE": [0.0, 0.0, 0.0]}}}, "in_rev-vdW-DF2": {"apart": {"Rh(acac)(cod)*": "Rh to 1 Al and 2 Rh; O to 2 Al (×2); C to 1 Rh"}, "along_the_path": {"before": {"eV_against_the_top_on_the_structures_mesh": -0.43, "parting_C18–H19_Å": 1.1, "bonded": "Rh to 1 Al and 2 Rh; O to 1 Al (×2)"}, "top": {"eV_against_the_top_on_the_structures_mesh": 0.0, "parting_C18–H19_Å": 1.45, "bonded": "Rh to 1 Al and 2 Rh; O to 1 Al (×2); C to 1 Rh; H to 2 Rh"}, "after": {"eV_against_the_top_on_the_structures_mesh": -0.15, "parting_C18–H19_Å": 2.12, "bonded": "Rh to 1 Al and 2 Rh; O to 1 Al (×2); C to 1 Rh; H to 3 Rh"}}, "at_the_top": {"bonds_to_the_slab_Å": {"Rh1–Al(l)": [2.6], "Rh1–Rh(s)": [2.79, 2.9], "O7–Al(l)": [1.87], "O15–Al(l)": [1.81], "C18–Rh(s)": [2.18], "H19–Rh(s)": [1.77, 1.94]}, "own_bonds_Å": {"C2–C6": 1.49, "Rh1–O7": 2.26, "C6–O7": 1.32, "C6–C8": 1.39, "C8–C10": 1.41, "C10–C11": 1.48, "C10–O15": 1.29, "Rh1–C16": 2.06, "Rh1–C18": 2.04, "C16–C18": 1.44, "C18–C20": 1.53, "C20–C23": 1.54, "Rh1–C26": 2.14, "C23–C26": 1.52, "Rh1–C28": 2.2, "C26–C28": 1.41, "C28–C30": 1.52, "C16–C33": 1.51, "C30–C33": 1.54}, "bader_charge_e": -1.01, "bader_charges_e": {"Rh1": 0.24, "C2": 0.0, "C6": 0.65, "O7": -1.33, "C8": -0.02, "C10": 0.74, "C11": -0.01, "O15": -1.36, "C16": -0.09, "C18": -0.19, "C20": 0.04, "C23": 0.05, "C26": -0.07, "C28": -0.1, "C30": 0.05, "C33": 0.05}, "work_function_eV": {"the_layer_alone": 4.77, "with_it": 3.83}, "wavenumbers_cm-1": "584i 29 47 60 71 73 84 101 119 124 132 143 163 165 182 194 201 203 250 256 271 294 313 367 374 396 425 462 484 498 502 529 584 592 620 629 663 675 742 791 794 803 818 850 873 881 912 937 942 963 972 974 992 1003 1009 1010 1044 1074 1139 1160 1169 1178 1194 1205 1242 1245 1267 1280 1289 1308 1309 1310 1326 1338 1348 1360 1368 1397 1410 1415 1418 1420 1425 1449 1450 1459 1525 2677 2824 2869 2880 2895 2905 2935 2941 2951 2969 2979 2981 2984 3021 3039 3048 3053 3105", "structure_Å": "Rh1 0.00 0.00 2.56; C2 3.64 2.25 3.38; H3 2.81 2.75 3.90; H4 4.55 2.28 3.99; H5 3.82 2.84 2.45; C6 3.25 0.88 2.97; O7 2.10 0.81 2.32; C8 4.08 -0.21 3.20; H9 5.01 0.00 3.74; C10 3.87 -1.56 2.84; C11 4.89 -2.60 3.15; H12 4.41 -3.54 3.45; H13 5.62 -2.27 3.89; H14 5.43 -2.82 2.19; O15 2.82 -1.94 2.18; C16 -2.01 -0.43 2.53; H17 -2.50 0.11 1.71; C18 -1.22 -1.58 2.16; H19 -1.76 -2.13 0.92; C20 -1.06 -2.77 3.09; H21 -0.95 -3.70 2.50; H22 -1.99 -2.89 3.68; C23 0.17 -2.61 4.02; H24 -0.02 -3.12 4.98; H25 1.02 -3.12 3.56; C26 0.57 -1.17 4.26; H27 1.64 -1.01 4.39; C28 -0.29 -0.15 4.73; H29 0.17 0.72 5.20; C30 -1.74 -0.43 5.07; H31 -2.06 0.21 5.91; H32 -1.83 -1.47 5.44; C33 -2.68 -0.21 3.87; H34 -3.59 -0.84 3.96; H35 -3.04 0.83 3.87; Rh(s) -0.80 1.25 0.07; Rh(s) -0.30 -1.45 0.19; Al(l) 1.61 0.39 0.56; Al(l) 2.01 -2.35 0.62; Rh(s) -2.24 -3.20 -0.63"}}, "doubts": ["Some of these results are doubtful; see the notes after them."], "notes_on_the_results": {"doubts": ["On PET-MAD 23 of 112 starts of Rh(acac)(cod)* broke up, so it may split as it lands. Its state is only the lowest that stayed whole."]}, "run_times": ["a search for a fragment's layers with the learned potential PET-MAD (160 atoms): 5,094 s on 16 vCPUs (Intel Xeon).", "anneals by molecular dynamics, and relaxations with a learned potential, and not DFT (130 atoms): 38 s on one shared H100.", "relaxations with a learned potential, and not DFT (130 atoms): 1 s on one shared H100.", "rev-vdW-DF2 relaxation of a slab in our DFT code, 3 runs (130 atoms): 169 to 191 s each on 16 vCPUs (AMD EPYC, Intel Xeon).", "rev-vdW-DF2 single point on a slab in our DFT code, with a search for lower electronic states, 4 runs (130 to 165 atoms): 129 to 1,465 s each on 16 vCPUs (Intel Xeon).", "a search for a fragment's poses with the learned potential PET-MAD (165 atoms): 4,633 s on 16 vCPUs (Intel Xeon).", "a search for a step's saddles with the learned potential PET-MAD (165 atoms): 4,538 s on 16 vCPUs (AMD EPYC).", "rev-vdW-DF2 search for a saddle and its ends in our DFT code, with the learned potential PET-MAD choosing the steps (165 atoms): 3,919 s on 16 vCPUs (AMD EPYC).", "r²SCAN+rVV10 single point on a slab in our DFT code, with a search for lower electronic states, 2 runs (130 to 165 atoms): 261 to 522 s each on 16 vCPUs (AMD EPYC, Intel Xeon).", "optB88-vdW single point on a slab in our DFT code, with a search for lower electronic states, 2 runs (130 to 165 atoms): 231 to 240 s each on 16 vCPUs (Intel Xeon).", "RPBE single point on a slab in our DFT code, with a search for lower electronic states, 2 runs (130 to 165 atoms): 114 to 273 s each on 16 vCPUs (AMD EPYC, Intel Xeon).", "rev-vdW-DF2 force constants of an adsorbate by finite differences in our DFT code, 6 runs (165 atoms): 2,068 to 3,762 s each on 16 vCPUs (AMD EPYC, Intel Xeon)."]}